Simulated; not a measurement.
{"formula": "CsRbP3", "space_group": "Fmmm", "property": "Bader charges", "method": {"name": "r²SCAN+rVV10, with Bader's analysis of the density", "program": "our DFT code", "known_error": "In our tests on over 100 crystals, our DFT code's and VASP's mean charges of an element differed by 0.01 e in the median, and by about 0.3 e at most, in perchlorates, where our DFT code's match a calculation with all the electrons."}, "notes": ["A Bader charge is not an oxidation state: in a salt it's usually smaller, and in an alloy it also counts how the atoms share the space.", "Our own script averages the atoms' charges, and gives any maximum of the density on a bond between two like atoms of a non-metal or metalloid to those atoms."], "caution": "The crystal's structure or ground state is in some doubt; see the notes after the results.", "structure": {"cell": {"a": 8.844, "b": 9.797, "c": 15.369}, "sites": [["Cs", "8f", 0.25, 0.25, 0.25], ["Rb", "8h", 0, 0.224, 0], ["P", "8i", 0, 0, 0.3598], ["P", "16n", 0.2108, 0, 0.4299]], "relaxed_in": "r²SCAN+rVV10", "starting_structure": "a calculated one, made by putting other elements into a structure from the Materials Project or the Crystallography Open Database and relaxing it with the learned potential PET-OMat"}, "values": {"mean_charges_e": {"Cs": 0.77, "Rb": 0.78, "P": -0.51}, "mean_basin_volumes_Å3": {"Cs": 41.0, "Rb": 28.3, "P": 31.4}}, "ground_state": {"method": "r²SCAN+rVV10", "program": "our DFT code", "energy_above_hull_meV_per_atom": 2, "magnetic_order": "none"}, "notes_on_the_results": {"notes": ["The remaining notes are on the crystal's structure and ground state.", "At its size, the gap in r²SCAN+rVV10 is typically 20 to 40% too narrow, by our tests, and can be under half the real one."]}, "run_times": {"this_property": ["Our DFT code, r²SCAN+rVV10 single point with Bader charges (10 atoms, 128 k-points): 32 s on 4 vCPUs (Intel Xeon)."]}}